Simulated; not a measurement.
{"formula": "Li2BaGeTe4", "space_group": "I-42m", "property": "electric field gradients and quadrupole couplings", "method": {"name": "r²SCAN+rVV10", "program": "dft", "known_error": "In our tests on 74 crystals, 83 quadrupole couplings of various elements lay typically 10% from the measured ones, and within 25% four times in five, though small ones can be far off."}, "notes": ["The gradients are for atoms at rest. Vzz is the tensor's principal value of largest size. A coupling is the size of eQVzz/h, for the isotope's tabulated quadrupole moment Q (Stone, IAEA, INDC(NDS)-0833, 2021).", "Spin–orbit coupling is left out, which can move the gradients at and beside Te. In our tests it moved some heavy elements' by next to nothing, and Bi's in Bi₂Se₃ by over half."], "caution": "The crystal's structure or ground state is in some doubt; see the notes after the results.", "values": {"sites": {"Li": {"Vzz_1e21_V_per_m2": 0.145, "asymmetry": 0.0, "Vzz_axis": "along c", "isotope": "7Li", "quadrupole_coupling_size_MHz": 0.14, "highest_NQR_line_MHz": 0.07}, "Ba": {"Vzz_1e21_V_per_m2": -1.46, "asymmetry": 0.0, "isotope": "137Ba", "quadrupole_coupling_size_MHz": 8.35, "highest_NQR_line_MHz": 4.17}, "Ge": {"Vzz_1e21_V_per_m2": 0.67, "asymmetry": 0.0, "isotope": "73Ge", "quadrupole_coupling_size_MHz": 3.17, "highest_NQR_line_MHz": 0.529}, "Te": {"Vzz_1e21_V_per_m2": 53.4, "asymmetry": 0.01}}}, "structure": {"cell": {"a": 7.581, "c": 8.82}, "sites": [["Li", "4d", 0, 0.5, 0.25], ["Ba", "2a", 0, 0, 0], ["Ge", "2b", 0, 0, 0.5], ["Te", "8i", 0.1981, 0.1981, 0.3332]], "relaxed_in": "r²SCAN+rVV10", "starting_structure": "a calculated one, made by putting other elements into a structure from the Materials Project or the Crystallography Open Database and relaxing it with the learned potential PET-OMat"}, "ground_state": {"method": "r²SCAN+rVV10", "program": "dft", "energy_above_hull_meV_per_atom": 0, "magnetic_order": "none"}, "notes_on_the_results": {"notes": ["The remaining notes are on the crystal's structure and ground state.", "In r²SCAN+rVV10, a gap as narrow as this crystal's is often half the real one, or less."]}, "run_times": {"this_property": ["r²SCAN+rVV10 single point with electric field gradients (8 atoms, 192 k-points): 30 s on 4 vCPUs (Intel Xeon)."]}}